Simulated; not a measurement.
{"formula": "InAs", "space_group": "F-43m", "property": "sound speeds, the Debye temperature, and rough estimates of the thermal conductivity", "method": {"name": "Christoffel's equation for sound, starting from the crystal as relaxed in r²SCAN", "program": "VASP 6.6.1", "run_in": "r²SCAN", "by_quantity": ["Debye temperature, longitudinal speed of sound, transverse speed of sound: r²SCAN, from the elastic constants"], "in_general": "The elastic constants, from strained cells in the ground state's own method, give the speeds and the Debye temperature. Cahill's model gives the conductivity of a glass, and Slack's formula a rough one for the crystal, with no scattering calculated and the anharmonicity guessed from Poisson's ratio. In our test on 51 measured crystals, with r²SCAN's elastic constants, Slack's was typically off by a factor of 2.6, either way. The ground state's own program gives the stresses. Our own scripts fit the elastic constants to them, and apply the published formulas."}, "values": {"longitudinal_sound_speed_of_a_polycrystal_in_km/s": 4.16, "shear_sound_speed_of_a_polycrystal_in_km/s": 2.27, "Debye_mean_of_the_sound_speeds_in_km/s": 2.51, "highest_sound_speed_in_any_direction_in_km/s": 4.43, "lowest_sound_speed_in_any_direction_in_km/s": 1.83, "acoustic_impedance_of_a_polycrystal_in_MRayl": 23.0, "Debye_temperature_from_the_elastic_constants_in_K": 245, "least_lattice_thermal_conductivity_at_300_K_by_Cahill's_model_in_W/(m_K)": 0.5, "lattice_thermal_conductivity_at_300_K_by_Slack's_formula_in_W/(m_K)": null}, "structure": {"cell": {"a": 6.11}, "sites": [["In", "4a", 0, 0, 0], ["As", "4c", 0.25, 0.25, 0.25]], "relaxed_in": "r²SCAN", "starting_structure": "a measured one from the Crystallography Open Database"}, "notes_on_the_results": {"notes": ["Sound, from the elastic constants by VASP's r²SCAN: in a polycrystal 4.16 km/s lengthwise and 2.27 in shear, from a bulk modulus of 57.4 GPa, a shear modulus of 28.6 GPa and a density of 5.53 g/cm³. Its acoustic impedance is 23.0 MRayl.", "The three waves' speeds in km/s are 3.86, 2.63 and 2.63 along a. Over all directions they range from 1.83 to 4.43.", "Debye temperature: 245 K, from a mean speed of 2.51 km/s, which is over the single crystal's directions and weights the slowest waves most.", "Cahill's model gives 0.50 W/(m K) at 300 K for the conductivity that its lattice would have as a glass, which is roughly the least that it could have.", "In r²SCAN it is a metal, whose electrons carry and scatter heat, so Slack's estimate is left out."]}, "run_times": {"this_calculation": ["The learned potential PET-OMat, finite-difference Hessian to precondition DFT's relaxation, 2 runs (2 atoms): 7 to 8 s each on 4 vCPUs (AMD EPYC).", "VASP, r²SCAN relaxation in a fixed cell for the elastic constants, 2 runs (2 atoms, 19×19×19 k-mesh, 2 steps): 8.3 to 9.3 min each on 16 vCPUs (AMD EPYC).", "Together these used 4.7 vCPU-hours."]}}